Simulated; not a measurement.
{"series": "Core levels after a step on bare Al(111): WF₆ loses one F after another, the first as it arrives from the gas", "what_changes": "the number of ligands already lost", "about": "These values are gathered from the members' own records, and the series may have further members that aren't given here. A pair of members is compared in the methods that have both. The methods disagree on it if two put it in opposite orders, each by more than any stated margin, and it's otherwise too close to tell if one is within that margin. Signs are counted likewise. A percentage is null where the mean size is within the margin. Agreement between methods doesn't show that they're right.", "quantities": [{"quantity": "W 4f7/2 binding energy from the Fermi level, in eV", "methods_and_checks": ["Plane-wave PAW DFT in VASP 6.6.1, as the difference of total energies with and without a core hole, corrected on a surface for the hole's periodic images. Each functional takes the same structure, which r²SCAN+rVV10 in our DFT code relaxed, mostly from a learned potential's proposal. Each element's binding energies are tied to one measured line, so the functionals' agreement on their size shows little, and it's their changes between members that test them. The runs have a frozen core, and on our test molecules r²SCAN's 2p shifts of Al, Si, P and S were on average 6 to 7% larger than all-electron PySCF's, by up to 0.6 eV, and some metals' were off by as large a share or more. A small shift whose initial- and final-state parts nearly cancel can be off by a larger one. A member with unlike atoms of an element gives the sort that its note names. Unless the quantity names an element, that atom can be of another element from one member to the next, as the one that binds comes first. Outside metals each face has its own zero, its vacuum level, so a change of binding energy between faces includes that of their potentials, and spectra wouldn't show it as it stands. Members can differ in their site and coverage, and their own records have the known errors."], "members": [{"member": "0", "note": "4f7/2 of W in F5W, bonded to 5 F, and to Al of the surface; its sort is unchecked against measurements", "r²SCAN": 32.81, "RPBE": 32.75, "PBEsol": 32.71}, {"member": "1", "note": "4f7/2 of W in F4W, bonded to 4 F, and to Al of the surface; its own record has a doubt; its sort is unchecked against measurements", "r²SCAN": 31.94, "RPBE": 32.04, "PBEsol": 32.07}], "agreement": {"margin": 0.1, "all methods": {"on_each_member's_sign": {"agree": 2, "disagree": 0}, "on_each_pair's_order": {"agree": 1, "disagree": 0}}, "RPBE against r²SCAN": {"on_each_member's_sign": {"agree": 2, "disagree": 0}, "on_each_pair's_order": {"agree": 1, "disagree": 0}, "mean_difference": 0.02, "mean_absolute_difference_as_percent_of_the_mean_size": 0.2, "mean_absolute_difference_in_changes_between_members_as_percent_of_their_mean_size": 18.4}, "PBEsol against r²SCAN": {"on_each_member's_sign": {"agree": 2, "disagree": 0}, "on_each_pair's_order": {"agree": 1, "disagree": 0}, "mean_difference": 0.015, "mean_absolute_difference_as_percent_of_the_mean_size": 0.4, "mean_absolute_difference_in_changes_between_members_as_percent_of_their_mean_size": 26.4}}}, {"quantity": "F 1s binding energy from the Fermi level, in eV", "methods_and_checks": ["Plane-wave PAW DFT in VASP 6.6.1, as the difference of total energies with and without a core hole, corrected on a surface for the hole's periodic images. Each functional takes the same structure, which r²SCAN+rVV10 in our DFT code relaxed, mostly from a learned potential's proposal. Each element's binding energies are tied to one measured line, so the functionals' agreement on their size shows little, and it's their changes between members that test them. The runs have a frozen core, and on our test molecules r²SCAN's 2p shifts of Al, Si, P and S were on average 6 to 7% larger than all-electron PySCF's, by up to 0.6 eV, and some metals' were off by as large a share or more. A small shift whose initial- and final-state parts nearly cancel can be off by a larger one. A member with unlike atoms of an element gives the sort that its note names. Unless the quantity names an element, that atom can be of another element from one member to the next, as the one that binds comes first. Outside metals each face has its own zero, its vacuum level, so a change of binding energy between faces includes that of their potentials, and spectra wouldn't show it as it stands. Members can differ in their site and coverage, and their own records have the known errors."], "members": [{"member": "0", "note": "1s of F, bonded to Al of the surface; its sort is unchecked against measurements", "r²SCAN": 683.65, "RPBE": 683.64, "PBEsol": 683.76}, {"member": "1", "note": "1s of F, bonded to 2 Al of the surface; its own record has a doubt; its sort is unchecked against measurements", "r²SCAN": 685.94, "RPBE": 685.82, "PBEsol": 685.94}], "agreement": {"margin": 0.1, "all methods": {"on_each_member's_sign": {"agree": 2, "disagree": 0}, "on_each_pair's_order": {"agree": 1, "disagree": 0}}, "RPBE against r²SCAN": {"on_each_member's_sign": {"agree": 2, "disagree": 0}, "on_each_pair's_order": {"agree": 1, "disagree": 0}, "mean_difference": -0.065, "mean_absolute_difference_as_percent_of_the_mean_size": 0.0, "mean_absolute_difference_in_changes_between_members_as_percent_of_their_mean_size": 4.8}, "PBEsol against r²SCAN": {"on_each_member's_sign": {"agree": 2, "disagree": 0}, "on_each_pair's_order": {"agree": 1, "disagree": 0}, "mean_difference": 0.055, "mean_absolute_difference_as_percent_of_the_mean_size": 0.0, "mean_absolute_difference_in_changes_between_members_as_percent_of_their_mean_size": 4.8}}}, {"quantity": "shift from the substrate's own line, of a surface atom that the species has changed, in eV", "methods_and_checks": ["Plane-wave PAW DFT in VASP 6.6.1, as the difference of total energies with and without a core hole, corrected on a surface for the hole's periodic images. Each functional takes the same structure, which r²SCAN+rVV10 in our DFT code relaxed, mostly from a learned potential's proposal. Each element's binding energies are tied to one measured line, so the functionals' agreement on their size shows little, and it's their changes between members that test them. The runs have a frozen core, and on our test molecules r²SCAN's 2p shifts of Al, Si, P and S were on average 6 to 7% larger than all-electron PySCF's, by up to 0.6 eV, and some metals' were off by as large a share or more. A small shift whose initial- and final-state parts nearly cancel can be off by a larger one. A member with unlike atoms of an element gives the sort that its note names. Unless the quantity names an element, that atom can be of another element from one member to the next, as the one that binds comes first. Outside metals each face has its own zero, its vacuum level, so a change of binding energy between faces includes that of their potentials, and spectra wouldn't show it as it stands. Members can differ in their site and coverage, and their own records have the known errors."], "members": [{"member": "0", "note": "2p3/2 of surface Al bonded to 8 Al, and to F of the species; its sort is unchecked against measurements", "r²SCAN": 0.21, "RPBE": 0.25, "PBEsol": 0.23}, {"member": "1", "note": "2p3/2 of surface Al bonded to 3 Al, and to 3 F of the species; its own record has a doubt; its sort is unchecked against measurements", "r²SCAN": 1.97, "RPBE": 1.95, "PBEsol": 1.86}], "agreement": {"margin": 0.1, "all methods": {"on_each_member's_sign": {"agree": 2, "disagree": 0}, "on_each_pair's_order": {"agree": 1, "disagree": 0}}, "RPBE against r²SCAN": {"on_each_member's_sign": {"agree": 2, "disagree": 0}, "on_each_pair's_order": {"agree": 1, "disagree": 0}, "mean_difference": 0.01, "mean_absolute_difference_as_percent_of_the_mean_size": 2.8, "mean_absolute_difference_in_changes_between_members_as_percent_of_their_mean_size": 3.4}, "PBEsol against r²SCAN": {"on_each_member's_sign": {"agree": 2, "disagree": 0}, "on_each_pair's_order": {"agree": 1, "disagree": 0}, "mean_difference": -0.045, "mean_absolute_difference_as_percent_of_the_mean_size": 6.0, "mean_absolute_difference_in_changes_between_members_as_percent_of_their_mean_size": 7.4}}}]}